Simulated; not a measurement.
{"film": "amorphous In–Ga–Zn oxide (In:Ga:Zn = 1:1:2)", "defect": "one added H", "method": "Plane-wave PAW DFT in VASP 6.6.1, with the potentials In_d, Ga_d_GW, Zn, O and H, at 450 eV, in a periodic amorphous cell of about 72 metal atoms, made self-consistent at the one k-point (¼, ¼, ¼). Each run begins with a rough one in PBEsol, which in a charged cell gives a BRMIX warning, as it starts from neutral atoms. Every run is a single point at a structure that r²SCAN relaxed in our DFT code, in a cell that a learned potential had quenched. A defect's structure is a minimum from a search about one site. It needn't be the lowest there, nor its charge the stable one. The cell has one defect for about 100 O, and a uniform background cancels any charge. Its O are matched to the perfect film's by the least movement, which also names any vacant site, and a distance from the defect is from the nearest of that site and its H. r²SCAN and LAK are meta-GGAs, and HSE06 is a screened hybrid. A quadrupole coupling, as NMR sees it, is C_Q = eQV_zz/h, where V_zz is the largest principal value in size of the electric field gradient at the nucleus, with the atoms at rest and no spin. η is that tensor's asymmetry, from 0 to 1, and near 1 the sign of C_Q means little. Q is 2.85783 for ²H, −25.58 for ¹⁷O, 772 for ¹¹⁵In, 107 for ⁷¹Ga and 122 for ⁶⁷Zn, in mb (Pyykkö, Mol. Phys. 116, 1328, 2018), the last good to 8%. The cores are frozen, so their polarisation is left out. The atoms described are any H, any hydroxyl's O, the nearest metal to any H on metal and, where electrons are trapped, the nearby metal or pair of metals whose spheres gain most s electrons in r²SCAN. Beside an H, those must also match the metals that hold the electrons in our DFT code. If that leaves no O or no metal, the most changed one is added, which is that within 4 Å whose 1s level the defect moves most, up or down. In, Ga and Zn count as bonded to O within 2.65, 2.35 and 2.5 Å, and to H within 2.45, 2.2 and 2.25, and H to O within 1.3.", "film's_making": "The film is modelled by 8 cubic, periodic and stoichiometric cells of 162 atoms, with no surface and no hydrogen of their own. A learned potential cooled each from a melt, at 30 K/ps from 1,900 to 700 K, at no pressure. Most compositions were cooled more slowly, but those like this one then tend to crystallise. r²SCAN relaxed the cells to zero pressure, though a cube keeps a shear stress of about 1 GPa, and aged them: it put a vacancy (neutral, and +2) or a proton at each O, or a hydride beside each metal atom, relaxed, undid that and relaxed again, and kept any form that was over 0.04 eV lower with no O–O or metal–metal bond. A wider search can still find lower ones. A sputtered or ALD film isn't made so, and its structure may differ.", "known_errors": "Against PySCF's r²SCAN with all electrons in 11 small molecules, the gradients at In, Ga and Zn were on average 10 to 12% too small with the usual potentials, and 2 to 4% with semicore ones, which free the next s and p shells. With either they were about 4% too small at O, and 3% too large at H. In four cells of amorphous InGaZnO₄, semicore potentials raised In's by 10%, Ga's by 9% and Zn's by 4%. No value here is corrected for that. In five defects' cells with the usual potentials, a cutoff of 600 eV or four k-points moved an element's in r²SCAN by under 1% on average. No larger cell was tried, and no second code has repeated a film.", "lab_check": "Against seven measured couplings of Zn, Ga and O in crystalline oxides and hydroxides, r²SCAN's median miss was 20%, which misses our bar of 15%, LAK's 20% and HSE06's 18%. r²SCAN's were 20 to 26% too small at three Ga, 43% at the one Zn, and up to 17% too large at three O. With semicore potentials, which we tried afterwards, its median miss was 18%. We found none at In or H, or in a film.", "series": "Quadrupole couplings: added H atoms in amorphous In–Ga–Zn oxide (In:Ga:Zn = 1:1:2)", "cell": {"name": "cell 5, site 118", "atoms_with_no_defect": "In18 Ga18 Zn36 O90", "side_Å": 12.83, "film's_density_g/cm³": 5.67}, "charge": "+1", "hydrogen_is": "a hydroxyl", "atoms_within_4_Å_of_the_defect_or_described_below,_by_their_numbers_in_this_cell,_xyz_in_Å": "H 162: 0.00 0.00 0.00; O 118: -0.75 -0.33 0.56; O 161: 1.45 0.98 -0.45; Ga 22: -1.71 1.05 1.32; Ga 23: 2.01 0.91 1.37; In 0: -1.43 -2.38 0.60; O 111: -0.79 2.64 1.22; Zn 70: 2.99 -0.32 -0.89; O 80: 2.99 -0.61 1.03; O 74: 1.05 1.04 2.92; In 8: 1.03 2.56 -1.77; O 117: -0.47 -2.52 -2.29; O 123: -2.81 -1.88 -0.93; O 129: -0.17 -2.82 2.22; O 125: -3.50 0.85 0.70; O 146: -2.24 0.94 3.06; O 160: 0.88 1.42 -3.57", "nuclei": [{"nucleus": "²H of atom 162", "is": "a hydroxyl's H", "neighbours_(and_how_many_O_each_metal_has)": "nearest O at 0.990 and 1.81 Å; its O has Ga at 1.85 Å (4 O), In at 2.16 Å (5 O)", "C_Q_MHz": {"r²SCAN": 0.219, "LAK": 0.218, "HSE06": 0.219}, "η": {"r²SCAN": 0.09, "LAK": 0.09, "HSE06": 0.09}}, {"nucleus": "¹⁷O of atom 118", "is": "a hydroxyl's O", "neighbours_(and_how_many_O_each_metal_has)": "Ga at 1.85 Å (4 O), In at 2.16 Å (5 O); H at 0.990 Å", "from_the_defect_Å": 0.99, "in_the_perfect_film": "Ga at 1.78 Å (4 O), In at 2.05 Å (5 O), Zn at 2.10 Å (5 O)", "moved_from_there_Å": 1.22, "in_the_perfect_film_in_r²SCAN": {"C_Q_MHz": 4.12, "η": 0.99}, "C_Q_MHz": {"r²SCAN": 7.65, "LAK": 7.35, "HSE06": 7.83}, "η": {"r²SCAN": 0.56, "LAK": 0.63, "HSE06": 0.54}}, {"nucleus": "⁷¹Ga of atom 22", "is": "the most changed metal within 4 Å", "neighbours": "O at 1.82, 1.83, 1.85 and 1.91 Å; nearest metal Ga at 2.91 Å", "from_the_defect_Å": 2.4, "in_the_perfect_film": "O at 1.78, 1.84, 1.87 and 1.93 Å; nearest metal Zn at 2.79 Å", "moved_from_there_Å": 0.19, "in_the_perfect_film_in_r²SCAN": {"C_Q_MHz": -24.1, "η": 0.49}, "C_Q_MHz": {"r²SCAN": 17.5, "LAK": 17.4, "HSE06": 18.1}, "η": {"r²SCAN": 0.08, "LAK": 0.08, "HSE06": 0.07}}], "other_atoms_within_4_Å": {"columns": "the atom (and its neighbours), its distance from the defect in Å, C_Q in MHz in the perfect film in r²SCAN, the same here in r²SCAN, LAK and HSE06, and η here in r²SCAN", "rows": ["O 161 (InGaZn) 1.81 5.41 3.70 3.46 3.83 0.95", "Ga 23 (4 O) 2.60 -20.8 -18.9 -18.9 -20.0 0.52", "In 0 (5 O) 2.84 390 297 292 312 0.52", "O 111 (Ga2Zn) 3.01 4.11 4.01 3.73 4.17 0.48", "Zn 70 (4 O) 3.14 -22.9 -24.6 -24.9 -25.9 0.14", "O 80 (GaZn2) 3.22 4.39 4.43 4.03 4.65 0.12", "O 74 (GaZn2) 3.27 5.33 4.97 4.65 5.10 0.65", "In 8 (5 O) 3.28 -174 -126 -124 -133 0.84", "O 117 (InGaZn) 3.44 4.50 4.07 3.72 4.26 0.80", "O 123 (InGaZn) 3.51 5.44 5.67 5.17 5.91 0.59", "O 129 (InGaZn) 3.59 4.50 5.45 5.01 5.69 0.24", "O 125 (In2GaZn) 3.67 -2.17 -2.13 -2.04 -2.17 0.67", "O 146 (In2GaZn) 3.90 4.77 -3.77 -3.58 -3.92 0.47", "O 160 (InZn2) 3.94 3.78 3.85 3.51 4.02 0.46"]}, "run_times": ["r²SCAN ground state, with core levels and field gradients, in VASP, 2 runs (162 to 163 atoms): 475 to 559 s each on 16 vCPUs (AMD EPYC).", "LAK ground state, with core levels and field gradients, in VASP (163 atoms): 805 s on 16 vCPUs (AMD EPYC).", "HSE06 ground state, with core levels and field gradients, in VASP (163 atoms): 2,745 s on 16 vCPUs (Intel Xeon)."]}